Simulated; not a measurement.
{"formula": "Ba2TiO3F", "space_group": "P4/nmm", "property": "magnetic ground state among collinear orders", "method": {"name": "r²SCAN+U (U = 1.4 eV on Ti)", "program": "dft", "known_error": "On oxides and halides with a U in our tests, it told rightly whether a magnet has a net moment or is an antiferromagnet in 158 of 184, missed measured ordered moments by 0.3 μB on average, and gave an order to 10 of 11 that really have none. Its competing phases and elements may have used any of our builds. Put on one zero, their energies agreed within 0.13 meV per atom in nine of ten, but about one magnetic run in fifty ended in another state."}, "notes": ["The moments are spins alone, and a site's is that within a sphere whose radius is about 0.4 of its atom's shortest bond.", "A U can give moments to a compound with one d electron that really has none, as it does the metal SrVO₃, and VO₂, whose ions really pair."], "caution": "Some of these results are doubtful; see the notes after them.", "values": {"magnetic_order": "antiferromagnetic", "kind_of_order_is_decided_in_this_method": false, "net_moment_μB_per_formula_unit": 0.0, "site_moments_μB": {"Ti": [0.65, -0.65]}, "list_of_orders": [{"order": "the ground state's order (spins opposed in all of the Ti–Ti pairs at 4.05 Å, half at 7.10 Å and half at 7.83 Å)", "energy_meV_per_magnetic_atom": -0.5}, {"order": "spins opposed in half of the Ti–Ti pairs at 4.05 Å, half at 7.10 Å and half at 7.83 Å", "energy_meV_per_magnetic_atom": -0.2}, {"order": "parallel spins", "energy_meV_per_magnetic_atom": 0}, {"order": "spins opposed in none of the Ti–Ti pairs at 4.05 Å, none at 7.10 Å and all at 7.83 Å", "energy_meV_per_magnetic_atom": 0.0}]}, "structure": {"origin_choice": 2, "cell": {"a": 4.056, "c": 13.766}, "sites": [["Ba", "2c", 0.25, 0.25, 0.1017], ["Ba", "2c", 0.25, 0.25, 0.3787], ["Ti", "2c", 0.25, 0.25, 0.7638], ["O", "2c", 0.25, 0.25, 0.9083], ["O", "4f", 0.75, 0.25, 0.2544], ["F", "2c", 0.25, 0.25, 0.5798]], "relaxed_in": "r²SCAN+U (U = 1.4 eV on Ti)", "starting_structure": "a calculated one from the Open Quantum Materials Database"}, "ground_state": {"method": "r²SCAN+U", "program": "dft", "energy_above_hull_meV_per_atom": 38}, "notes_on_the_results": {"notes": ["By their coarse meshes of k-points, the list's energies can be several meV off.", "The lowest calculated mixture of competing phases rests on the fitted energy of Ti, with which that metal's compounds are usually off by 0.1 eV for each of its atoms, and seldom by over 0.3. Alloys and other metal-rich compounds of Ti are left out in r²SCAN+U, and one of them might lower the mixture.", "The magnetic order is undecided, since the lowest states are too close to rank with confidence. One of them has a net moment of 1.0 μB per formula unit, and the values are for another. Spins are opposed in all of the Ti–Ti pairs at 4.06 Å and in none at 5.74 Å. The spins form alternating (110) layers, 2.9 Å apart. The pairs that O bridges at over 140° are Ti–O–Ti at 4.06 Å (166°), all opposed.", "This is the lowest state found from seven collinear starts. The list's distances and energies, per Ti, are from rougher runs with fewer k-points, on the structure relaxed from parallel spins. With the two compared states relaxed and with the full k-points, this state lies 0.9 meV per Ti below parallel spins. The gap depends on the order: in r²SCAN+U and on the same k-points, another state, with a net moment of 1.0 μB per formula unit, has a gap that is 0.63 eV narrower. The list leaves out further states, from +0.6 up.", "The electrons with a U may settle in several states, and this is the lowest that a search found in this cell. The orbitals with a U have less symmetry than the starting structure, and the atoms were free to follow. A run that starts from free atoms' orbitals, with high parallel spins, ends instead in a metal. That lies 26 meV per atom above the lowest state that a search of the orbitals finds, with both on a starting guess that a learned potential had relaxed and DFT hadn't."]}}